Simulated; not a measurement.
{"material": "Al(111) on LaGaO₃(120) (orthorhombic perovskite structure)", "family": "metal films on ceramics with which they would react", "design": {"metal": "Al(111)", "substrate": "LaGaO3(120)"}, "interface": "Al(111) on LaGaO₃(120) (orthorhombic perovskite structure)", "metal_structure": "fcc", "model": "A clean film on a clean face, at 0 K. It is strained to a common cell with at least six of its atoms to a layer, and never to a smaller one or a multiple of that, even where the two lattices match, so it usually meets the face at many different sites. The work of adhesion is the work to part them, or twice the metal's surface energy if that is less. The contact angle follows from it by the Young–Dupré equation.", "method": "r²SCAN+rVV10 with PAW at 450 eV, in the DFT code. The learned potential PET-MAD searched for the face's reconstruction and the film's placing, and DFT relaxed the lowest that it found, with the ceramic's lower half held and the film's outer layers rigid. There is no dipole correction. Each material's crystal and surface energy, and an insulator's band edges, were calculated once beforehand, and aren't among this design's timed runs.", "check_against_measurements": {"summary": "This method failed its check. On 45 pairs that would react, changes in the work of adhesion were 1.3 J/m² from those of liquid drops, mostly read at second hand, where 0.45 was allowed and predicting none gives 0.94. Under half of the large changes had the right sign. The drops' works were divided by 0.78, for temperature. A real drop lies on the products of its reaction, while this film lies on the unreacted crystal. The angle was not scored, and the height and any barrier are unchecked.", "properties": {}}, "work_of_adhesion_J_per_m2": 1.17, "work_to_part_J_per_m2": 1.17, "work_to_part_before_sides_relax_J_per_m2": 2.08, "work_to_part_by_PET_MAD_J_per_m2": 0.96, "given_back_as_sides_relax_J_per_m2": {"film": 0.22, "ceramic": 0.69}, "contact_angle_degrees": 82, "metal_surface_energy_J_per_m2": 1.03, "ceramic_surface_energy_mean_of_both_faces_J_per_m2": 1.56, "first_layer_above_highest_ceramic_atom_angstrom": 1.7, "first_layer_to_nearest_ceramic_atom": {"Al–O": {"least_angstrom": 1.79, "mean_angstrom": 2.92, "film_atoms": 22, "film_atoms_near_the_least": 6, "near_means_within_angstrom": 0.35}, "Al–La": {"least_angstrom": 3.18, "mean_angstrom": 3.75, "film_atoms": 22, "film_atoms_near_the_least": 8, "near_means_within_angstrom": 0.35}, "Al–Ga": {"least_angstrom": 2.6, "mean_angstrom": 3.55, "film_atoms": 22, "film_atoms_near_the_least": 5, "near_means_within_angstrom": 0.35}}, "in_the_top_angstrom_of_a_cell_of_the_bare_face": "2 O and 1 La", "area_angstrom2": 147.9, "film_principal_strains": [0.0162, -0.04], "angle_as_laid_between_film_shortest_in_plane_bond_and_face_shortest_repeat_degrees": 0.0, "k_mesh": [5, 1, 1], "electron_barrier_with_HSE06_edges_eV": 2.15, "ceramic_HSE06_gap_on_its_mesh_eV": 5.53, "barrier_range_over_the_middle_atoms_eV": 0.93, "barrier_definition": "The bulk's HSE06 conduction edge, lined up on the electrostatic potential at the slab's middle atoms, less the slab's r²SCAN+rVV10 Fermi level. The range is the span of those atoms' line-ups. That span is between single sites of a thin, relaxed slab, and isn't the mean's error. In 173 test designs the innermost atoms alone moved the mean by at most about 0.25 eV.", "bulk_HSE06_and_r2SCAN_edges_seconds_on_16_CPUs": 175, "crystals": ["LaGaO₃ is indexed in Pnma, with a = 5.481 Å, b = 7.755 Å, c = 5.508 Å, as DFT relaxed it. It started from the Crystallography Open Database's entry 1526869, which PET-MAD relaxed first."], "structure_relaxed_by_PET_MAD": {"cell_angstrom": [[0.0, 5.508, 0.0], [-26.856, 0.0, 0.0], [0.0, 0.0, 29.695]], "elements": ["O", "O", "O", "O", "La", "La", "O", "O", "Ga", "Ga", "Ga", "Ga", "O", "O", "La", "La", "O", "O", "O", "O", "O", "O", "O", "O", "La", "La", "O", "O", "Ga", "Ga", "Ga", "Ga", "O", "O", "La", "La", "O", "O", "O", "O", "O", "O", "O", "O", "La", "La", "O", "O", "Ga", "Ga", "Ga", "Ga", "O", "O", "La", "La", "O", "O", "O", "O", "O", "O", "O", "O", "La", "La", "O", "O", "Ga", "Ga", "Ga", "Ga", "O", "O", "La", "La", "O", "O", "O", "O", "O", "O", "O", "O", "La", "La", "O", "O", "Ga", "Ga", "Ga", "Ga", "O", "O", "La", "La", "O", "O", "O", "O", "O", "O", "O", "O", "La", "La", "O", "O", "Ga", "Ga", "Ga", "Ga", "O", "O", "La", "La", "O", "O", "O", "O", "Al", "Al", "Al", "Al", "Al", "Al", "Al", "Al", "Al", "Al", "Al", "Al", "Al", "Al", "Al", "Al", "Al", "Al", "Al", "Al", "Al", "Al", "Al", "Al", "Al", "Al", "Al", "Al", "Al", "Al", "Al", "Al", "Al", "Al", "Al", "Al", "Al", "Al", "Al", "Al", "Al", "Al", "Al", "Al", "Al", "Al", "Al", "Al", "Al", "Al", "Al", "Al", "Al", "Al", "Al", "Al", "Al", "Al", "Al", "Al", "Al", "Al", "Al", "Al", "Al", "Al", "Al", "Al", "Al", "Al", "Al", "Al", "Al", "Al", "Al", "Al", "Al", "Al", "Al", "Al", "Al", "Al", "Al", "Al", "Al", "Al", "Al", "Al"], "positions_angstrom": [[-12.5, 0.548, 5.5], [-25.928, 0.548, 5.5], [-5.732, 4.667, 5.714], [-19.16, 4.667, 5.714], [-1.047, 5.444, 6.384], [-14.475, 5.444, 6.384], [-7.574, 2.326, 6.558], [-21.003, 2.326, 6.558], [-11.152, 5.506, 6.522], [-24.58, 5.506, 6.522], [-4.421, 0.019, 6.577], [-17.849, 0.019, 6.577], [-0.87, 3.146, 6.55], [-14.298, 3.146, 6.55], [-7.69, 0.042, 6.486], [-21.118, 0.042, 6.486], [-3.196, 1.364, 6.61], [-16.624, 1.364, 6.61], [-9.814, 4.277, 6.776], [-23.242, 4.277, 6.776], [-10.318, 1.453, 7.332], [-23.746, 1.453, 7.332], [-3.433, 4.195, 7.437], [-16.861, 4.195, 7.437], [-12.398, 2.671, 7.899], [-25.826, 2.671, 7.899], [-5.589, 0.497, 8.012], [-19.017, 0.497, 8.012], [-2.248, 2.703, 7.809], [-15.676, 2.703, 7.809], [-8.956, 2.759, 7.796], [-22.384, 2.759, 7.796], [-12.283, 5.054, 8.016], [-25.711, 5.054, 8.016], [-5.59, 2.873, 7.903], [-19.018, 2.873, 7.903], [-1.051, 1.226, 8.467], [-14.479, 1.226, 8.467], [-7.623, 4.105, 8.588], [-21.051, 4.105, 8.588], [-8.114, 1.268, 8.983], [-21.542, 1.268, 8.983], [-1.228, 4.042, 9.093], [-14.656, 4.042, 9.093], [-10.095, 0.018, 9.54], [-23.523, 0.018, 9.54], [-3.394, 2.343, 9.405], [-16.822, 2.343, 9.405], [-6.724, 0.02, 9.611], [-20.152, 0.02, 9.611], [-0.018, 5.489, 9.59], [-13.446, 5.489, 9.59], [-10.064, 3.145, 9.445], [-23.492, 3.145, 9.445], [-3.258, 5.47, 9.649], [-16.686, 5.47, 9.649], [-12.252, 1.498, 10.022], [-25.68, 1.498, 10.022], [-5.337, 4.251, 10.165], [-18.765, 4.251, 10.165], [-5.856, 1.497, 10.6], [-19.284, 1.496, 10.548], [-12.389, 4.227, 10.711], [-25.868, 4.194, 10.691], [-7.986, 2.741, 10.935], [-21.315, 2.732, 10.995], [-1.121, 0.323, 11.192], [-14.542, 0.351, 11.172], [-11.204, 2.755, 11.072], [-24.613, 2.796, 11.085], [-4.489, 2.749, 11.048], [-17.857, 2.75, 11.018], [-7.768, 5.149, 11.215], [-21.286, 5.13, 11.182], [-1.072, 2.758, 11.145], [-14.474, 2.768, 11.169], [-9.968, 1.336, 11.545], [-23.328, 1.498, 11.762], [-3.135, 3.957, 11.764], [-16.532, 4.017, 11.705], [-3.606, 1.21, 12.091], [-16.96, 1.334, 11.984], [-10.08, 4.034, 12.091], [-23.707, 4.257, 12.172], [-5.748, 0.062, 12.723], [-18.901, 0.036, 12.603], [-12.235, 2.367, 12.858], [-25.724, 2.38, 12.889], [-2.27, -0.067, 12.835], [-15.614, 0.046, 12.834], [-8.958, 5.517, 12.766], [-22.316, 5.535, 12.824], [-5.458, 3.168, 12.835], [-18.947, 3.15, 12.705], [-12.26, 5.446, 12.871], [-25.879, 5.488, 12.804], [-7.803, 1.568, 13.121], [-20.931, 1.289, 13.281], [-1.054, 4.046, 13.323], [-14.356, 4.167, 13.392], [-1.337, 1.398, 13.664], [-14.733, 1.536, 13.607], [-7.841, 4.272, 13.859], [-21.507, 3.989, 13.772], [-3.377, 2.636, 14.088], [-16.717, 2.887, 14.094], [-10.228, 0.453, 14.073], [-23.459, 0.452, 14.399], [-6.802, 2.786, 14.126], [-20.186, 2.773, 14.082], [-0.156, 2.783, 14.489], [-13.46, 2.806, 14.415], [-3.593, 5.09, 14.386], [-17.049, 5.193, 14.079], [-10.013, 2.701, 14.113], [-23.652, 2.889, 14.159], [-5.722, 1.467, 14.905], [-18.834, 2.476, 15.265], [-11.861, 3.994, 14.93], [-25.64, 4.249, 14.846], [-28.23, 3.289, 16.968], [-28.244, 6.025, 17.295], [-30.561, 5.146, 16.194], [-33.0, 3.939, 17.231], [-30.688, 7.787, 17.357], [-33.081, 6.632, 16.617], [-35.675, 5.274, 17.148], [-38.324, 4.23, 16.662], [-35.486, 8.042, 17.224], [-38.11, 6.897, 17.298], [-40.68, 5.445, 17.353], [-43.112, 4.145, 17.354], [-40.724, 8.165, 16.955], [-43.116, 6.911, 17.375], [-45.518, 5.606, 17.328], [-47.958, 4.426, 17.253], [-45.605, 8.382, 17.008], [-48.088, 7.16, 17.291], [-50.183, 5.838, 16.194], [-25.788, 4.6, 16.616], [-50.395, 8.722, 17.379], [-25.808, 7.269, 17.032], [-26.72, 3.354, 19.354], [-26.712, 6.099, 19.555], [-29.167, 4.842, 19.546], [-31.596, 3.653, 19.585], [-29.128, 7.618, 19.543], [-31.616, 6.37, 19.533], [-34.05, 5.142, 19.507], [-36.506, 3.889, 19.516], [-34.012, 7.876, 19.542], [-36.468, 6.652, 19.517], [-38.925, 5.395, 19.548], [-41.39, 4.093, 19.591], [-38.962, 8.188, 19.519], [-41.381, 6.883, 19.584], [-43.852, 5.596, 19.629], [-46.298, 4.337, 19.608], [-43.861, 8.353, 19.623], [-46.296, 7.118, 19.531], [-48.757, 5.833, 19.58], [-51.197, 4.617, 19.585], [-48.738, 8.596, 19.581], [-51.175, 7.331, 19.572], [-25.131, 3.246, 21.891], [-25.131, 5.999, 21.891], [-27.573, 4.748, 21.891], [-30.014, 3.496, 21.891], [-27.573, 7.501, 21.891], [-30.014, 6.25, 21.891], [-32.456, 4.998, 21.891], [-34.897, 3.746, 21.891], [-32.456, 7.752, 21.891], [-34.897, 6.5, 21.891], [-37.339, 5.248, 21.891], [-39.78, 3.997, 21.891], [-37.339, 8.002, 21.891], [-39.78, 6.75, 21.891], [-42.222, 5.499, 21.891], [-44.663, 4.247, 21.891], [-42.222, 8.252, 21.891], [-44.663, 7.001, 21.891], [-47.105, 5.749, 21.891], [-49.546, 4.497, 21.891], [-47.105, 8.503, 21.891], [-49.546, 7.251, 21.891], [-28.387, 3.412, 24.194], [-28.387, 6.166, 24.194], [-30.828, 4.914, 24.194], [-33.27, 3.663, 24.194], [-30.828, 7.668, 24.194], [-33.27, 6.416, 24.194], [-35.711, 5.165, 24.194], [-38.152, 3.913, 24.194], [-35.711, 7.919, 24.194], [-38.152, 6.667, 24.194], [-40.594, 5.415, 24.194], [-43.036, 4.163, 24.194], [-40.594, 8.169, 24.194], [-43.036, 6.917, 24.194], [-45.477, 5.666, 24.194], [-47.918, 4.414, 24.194], [-45.477, 8.419, 24.194], [-47.918, 7.168, 24.194], [-50.36, 5.916, 24.194], [-25.945, 4.664, 24.194], [-50.36, 8.67, 24.194], [-25.945, 7.418, 24.194]]}, "structure_relaxed_by_DFT": {"cell_angstrom": [[0.0, 5.508, 0.0], [-26.856, 0.0, 0.0], [0.0, 0.0, 29.695]], "elements": ["O", "O", "O", "O", "La", "La", "O", "O", "Ga", "Ga", "Ga", "Ga", "O", "O", "La", "La", "O", "O", "O", "O", "O", "O", "O", "O", "La", "La", "O", "O", "Ga", "Ga", "Ga", "Ga", "O", "O", "La", "La", "O", "O", "O", "O", "O", "O", "O", "O", "La", "La", "O", "O", "Ga", "Ga", "Ga", "Ga", "O", "O", "La", "La", "O", "O", "O", "O", "O", "O", "O", "O", "La", "La", "O", "O", "Ga", "Ga", "Ga", "Ga", "O", "O", "La", "La", "O", "O", "O", "O", "O", "O", "O", "O", "La", "La", "O", "O", "Ga", "Ga", "Ga", "Ga", "O", "O", "La", "La", "O", "O", "O", "O", "O", "O", "O", "O", "La", "La", "O", "O", "Ga", "Ga", "Ga", "Ga", "O", "O", "La", "La", "O", "O", "O", "O", "Al", "Al", "Al", "Al", "Al", "Al", "Al", "Al", "Al", "Al", "Al", "Al", "Al", "Al", "Al", "Al", "Al", "Al", "Al", "Al", "Al", "Al", "Al", "Al", "Al", "Al", "Al", "Al", "Al", "Al", "Al", "Al", "Al", "Al", "Al", "Al", "Al", "Al", "Al", "Al", "Al", "Al", "Al", "Al", "Al", "Al", "Al", "Al", "Al", "Al", "Al", "Al", "Al", "Al", "Al", "Al", "Al", "Al", "Al", "Al", "Al", "Al", "Al", "Al", "Al", "Al", "Al", "Al", "Al", "Al", "Al", "Al", "Al", "Al", "Al", "Al", "Al", "Al", "Al", "Al", "Al", "Al", "Al", "Al", "Al", "Al", "Al", "Al"], "positions_angstrom": [[-12.5, 0.548, 5.5], [-25.928, 0.548, 5.5], [-5.732, 4.667, 5.714], [-19.16, 4.667, 5.714], [-1.047, 5.444, 6.384], [-14.475, 5.444, 6.384], [-7.574, 2.326, 6.558], [-21.003, 2.326, 6.558], [-11.152, 5.506, 6.522], [-24.58, 5.506, 6.522], [-4.421, 0.019, 6.577], [-17.849, 0.019, 6.577], [-0.87, 3.146, 6.55], [-14.298, 3.146, 6.55], [-7.69, 0.042, 6.486], [-21.118, 0.042, 6.486], [-3.196, 1.364, 6.61], [-16.624, 1.364, 6.61], [-9.814, 4.277, 6.776], [-23.242, 4.277, 6.776], [-10.318, 1.453, 7.332], [-23.746, 1.453, 7.332], [-3.433, 4.195, 7.437], [-16.861, 4.195, 7.437], [-12.398, 2.671, 7.899], [-25.826, 2.671, 7.899], [-5.589, 0.497, 8.012], [-19.017, 0.497, 8.012], [-2.248, 2.703, 7.809], [-15.676, 2.703, 7.809], [-8.956, 2.759, 7.796], [-22.384, 2.759, 7.796], [-12.283, 5.054, 8.016], [-25.711, 5.054, 8.016], [-5.59, 2.873, 7.903], [-19.018, 2.873, 7.903], [-1.051, 1.226, 8.467], [-14.479, 1.226, 8.467], [-7.623, 4.105, 8.588], [-21.051, 4.105, 8.588], [-8.114, 1.268, 8.983], [-21.542, 1.268, 8.983], [-1.228, 4.042, 9.093], [-14.656, 4.042, 9.093], [-10.095, 0.018, 9.54], [-23.523, 0.018, 9.54], [-3.394, 2.343, 9.405], [-16.822, 2.343, 9.405], [-6.724, 0.02, 9.611], [-20.152, 0.02, 9.611], [-0.018, 5.489, 9.59], [-13.446, 5.489, 9.59], [-10.064, 3.145, 9.445], [-23.492, 3.145, 9.445], [-3.258, 5.47, 9.649], [-16.686, 5.47, 9.649], [-12.252, 1.498, 10.022], [-25.68, 1.498, 10.022], [-5.337, 4.251, 10.165], [-18.765, 4.251, 10.165], [-5.865, 1.511, 10.568], [-19.288, 1.501, 10.536], [-12.412, 4.225, 10.68], [-25.853, 4.21, 10.668], [-7.934, 2.758, 11.003], [-21.302, 2.749, 11.017], [-1.131, 0.329, 11.155], [-14.559, 0.36, 11.148], [-11.195, 2.772, 11.048], [-24.619, 2.792, 11.076], [-4.487, 2.732, 11.056], [-17.864, 2.751, 11.018], [-7.796, 5.169, 11.169], [-21.272, 5.136, 11.163], [-1.063, 2.744, 11.146], [-14.455, 2.764, 11.162], [-9.945, 1.382, 11.552], [-23.318, 1.474, 11.71], [-3.115, 3.935, 11.74], [-16.518, 4.012, 11.685], [-3.614, 1.175, 12.039], [-16.982, 1.316, 11.961], [-10.145, 4.107, 12.036], [-23.675, 4.24, 12.119], [-5.765, 0.02, 12.731], [-18.932, 0.048, 12.634], [-12.256, 2.369, 12.805], [-25.696, 2.381, 12.807], [-2.257, -0.092, 12.805], [-15.613, 0.045, 12.809], [-8.95, 5.535, 12.753], [-22.319, 5.547, 12.781], [-5.472, 3.119, 12.842], [-18.957, 3.169, 12.696], [-12.239, 5.451, 12.854], [-25.838, 5.49, 12.801], [-7.766, 1.541, 13.173], [-20.96, 1.332, 13.246], [-0.978, 4.073, 13.275], [-14.336, 4.184, 13.372], [-1.341, 1.425, 13.583], [-14.745, 1.559, 13.559], [-7.9, 4.182, 13.651], [-21.47, 4.018, 13.7], [-3.409, 2.583, 14.048], [-16.713, 2.886, 14.033], [-10.233, 0.462, 14.068], [-23.484, 0.445, 14.325], [-6.771, 2.778, 14.281], [-20.188, 2.779, 14.11], [-0.132, 2.779, 14.431], [-13.439, 2.804, 14.371], [-3.534, 5.04, 14.311], [-17.043, 5.199, 14.056], [-9.977, 2.719, 14.022], [-23.601, 2.878, 14.095], [-5.668, 1.242, 14.856], [-18.788, 2.365, 15.21], [-11.852, 3.963, 14.917], [-25.597, 4.228, 14.826], [-28.262, 3.38, 16.922], [-28.311, 6.136, 17.09], [-30.6, 5.108, 16.099], [-33.064, 3.809, 16.867], [-30.706, 7.82, 17.245], [-33.072, 6.514, 16.564], [-35.69, 5.264, 16.955], [-38.284, 4.082, 16.657], [-35.55, 8.008, 17.084], [-38.101, 6.765, 17.102], [-40.67, 5.414, 17.141], [-43.086, 4.121, 17.196], [-40.691, 8.129, 16.933], [-43.07, 6.853, 17.203], [-45.472, 5.55, 17.114], [-47.937, 4.372, 17.027], [-45.544, 8.325, 16.94], [-48.053, 7.121, 17.094], [-50.226, 5.808, 16.125], [-25.801, 4.576, 16.582], [-50.353, 8.65, 17.26], [-25.833, 7.264, 16.908], [-26.733, 3.315, 19.224], [-26.751, 6.061, 19.357], [-29.212, 4.793, 19.322], [-31.651, 3.608, 19.421], [-29.141, 7.569, 19.398], [-31.645, 6.308, 19.318], [-34.07, 5.064, 19.287], [-36.53, 3.84, 19.35], [-34.008, 7.81, 19.294], [-36.487, 6.593, 19.36], [-38.946, 5.328, 19.361], [-41.402, 4.03, 19.399], [-38.978, 8.125, 19.299], [-41.393, 6.826, 19.398], [-43.873, 5.537, 19.448], [-46.311, 4.259, 19.387], [-43.896, 8.292, 19.433], [-46.326, 7.033, 19.326], [-48.79, 5.774, 19.37], [-51.228, 4.595, 19.373], [-48.733, 8.538, 19.399], [-51.201, 7.298, 19.423], [-25.159, 3.186, 21.683], [-25.159, 5.94, 21.683], [-27.601, 4.688, 21.683], [-30.042, 3.437, 21.683], [-27.601, 7.442, 21.683], [-30.042, 6.19, 21.683], [-32.484, 4.939, 21.683], [-34.925, 3.687, 21.683], [-32.484, 7.692, 21.683], [-34.925, 6.441, 21.683], [-37.367, 5.189, 21.683], [-39.808, 3.937, 21.683], [-37.367, 7.943, 21.683], [-39.808, 6.691, 21.683], [-42.25, 5.439, 21.683], [-44.691, 4.188, 21.683], [-42.25, 8.193, 21.683], [-44.691, 6.942, 21.683], [-47.133, 5.69, 21.683], [-49.574, 4.438, 21.683], [-47.133, 8.444, 21.683], [-49.574, 7.192, 21.683], [-28.415, 3.353, 23.986], [-28.415, 6.107, 23.986], [-30.856, 4.855, 23.986], [-33.298, 3.604, 23.986], [-30.856, 7.609, 23.986], [-33.298, 6.357, 23.986], [-35.739, 5.106, 23.986], [-38.18, 3.854, 23.986], [-35.739, 7.859, 23.986], [-38.18, 6.608, 23.986], [-40.622, 5.356, 23.986], [-43.064, 4.104, 23.986], [-40.622, 8.11, 23.986], [-43.064, 6.858, 23.986], [-45.505, 5.606, 23.986], [-47.946, 4.355, 23.986], [-45.505, 8.36, 23.986], [-47.946, 7.108, 23.986], [-50.388, 5.857, 23.986], [-25.973, 4.605, 23.986], [-50.388, 8.61, 23.986], [-25.973, 7.359, 23.986]]}, "notes_on_the_results": {"warnings": ["By PET-MAD's energies of known phases, these two would react, by 0.58 eV an atom. This is their contact before any new phase has grown."]}, "run_times": ["search of a film's placings with PET-MAD (208 atoms): 166 s on 16 vCPUs (AMD EPYC).", "r²SCAN+rVV10 relaxation of a slab, 5 runs (88 to 208 atoms): 121 to 1,415 s each on 16 vCPUs (AMD EPYC, Intel Xeon).", "r²SCAN+rVV10 levels of a slab (208 atoms): 149 s on 16 vCPUs (Intel Xeon)."]}